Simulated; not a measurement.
{"step": "CH2CHCHC* → CHCHCHC* + H*", "face": "RuAl(110)", "about": "Part of a network of reactions for the thermal atomic layer deposition of RuAl on itself. The slab was cut from the crystal at rev-vdW-DF2's lattice (a = 2.993 Å), and is 6.3 Å thick, with its lowest 50% of atoms held and Al and Ru outermost. In rev-vdW-DF2 its surface energy is 42% above that of the lowest face that was tried, (100), at chemical potentials midway between those of the film's equilibria with its two neighbouring solids. In rev-vdW-DF2's tests of this slab with Cl, CO and an adatom, a finer k-mesh than the energies' moved an energy of adsorption by up to 0.007 eV (0.4%), a wider cell (where the site was the same) by 0.01 eV (0.6%), and more held layers by 0.05 eV (2.7%), where the percentages are of those energies' mean size. The clean slab has no moment in rev-vdW-DF2, but r²SCAN+rVV10 has a magnetic state that is 1 meV an atom lower, which isn't used.", "method": "Plane-wave PAW DFT in our DFT code. rev-vdW-DF2 made the structures and vibrations, from starts that learned potentials proposed, and r²SCAN+rVV10, optB88-vdW and RPBE are single points on those structures. optB88-vdW is close kin to rev-vdW-DF2, so their agreement shows little, and RPBE has no dispersion, so it binds large fragments too weakly. A star marks what is adsorbed. Each fragment is alone in its cell on a clean face, where a film that grows is crowded and rough. Energies are electronic, with no zero-point energy unless they say so. The slab is Al32Ru32, with its lowest 32 atoms held, in a cell of 1.01 nm² by 25 Å, with a dipole correction. Its k-mesh is 2×2 shifted for structures and 3×3 for energies, which are extrapolated from a Gaussian smearing of 0.2 eV. Each energy had a search for lower electronic states. rev-vdW-DF2's also tested for a magnet, and the other methods have spin only where it found one. Wavenumbers are with the slab held still, so by the reduced mass the stretch of a bond to one of its atoms is too low, by up to about half where that atom is much the lighter. Reactants and products are each at their lowest found, and apart, from runs that aren't among those timed here. Atoms count as bonded within 1.22 times the sum of their covalent radii plus 0.1 Å, and hollows of different stacking aren't told apart.", "search": "The learned potential PET-MAD began 18 scans and 40 guesses with the bonds half made, and refined the lowest, which it also tried at 24 other places. Another learned potential climbed from 32 copies of the lowest tops. DFT tried 3 of the lowest paths, and a lower one may exist. Moves between sites and conformers are taken to be faster than the step. One calculator jumped between all these structures, which is the likely cause of any warning on its trajectory's energy.", "known_errors": ["Against 15 barriers of small molecules on Ru, Rh, Ir and NiAl, derived from measurements (three are those of functionals that match molecular beams, one of them RPBE), the mean absolute error was 0.41 eV (46% of the mean size) in rev-vdW-DF2, 0.50 (55%) in r²SCAN+rVV10, 0.35 (39%) in optB88-vdW and 0.16 (18%) in RPBE. On average rev-vdW-DF2 put the 7 from the gas 0.56 eV (77%) too low, the 5 splittings on the surface 0.29 eV (31%) too low and the 3 recombinations 0.28 eV (22%) too high. In rev-vdW-DF2, 29 differences between them of over 0.2 eV (0.87 on average) were 58% off, and 86% had the right sign. So rev-vdW-DF2 missed our pass mark (0.2 eV and 25%, with differences under 50% off and 85% right in sign). RPBE met it. Trends between faces are barely tested. No measured case had a halogen, a precursor or a large ligand, or was on Mo or a silicide.", "A random 162 steps were searched again on PET-MAD alone, about three times as hard and from another seed. In rev-vdW-DF2 its top was over 0.1 eV lower (about 14% of a typical barrier) in 24, and that much higher in 11. Only 10 of the lower ones were converged saddles that lead to the products, and those were at most 0.5 eV lower.", "As a test of the program alone, VASP made r²SCAN+rVV10 single points on the same structures for 1099 steps of smaller fragments without spin. Its barriers differed from our DFT code's by a mean 0.004 eV (0.6% of their mean size), and by at most 0.03."], "outcome": "The top is a saddle that was converged on DFT's forces, with a negative curvature along its mode. DFT relaxations from its two sides gave the structures before and after it. Those could stop at 0.05 eV/Å, so either may be a shelf and no true minimum.", "top_above_the_reactants_eV": {"rev-vdW-DF2": 0.33, "r²SCAN+rVV10": 0.28, "optB88-vdW": 0.34, "RPBE": 0.36, "range": "0.08 eV, 24% of their mean size (0.06 eV without RPBE)"}, "reaction_energy_eV": {"rev-vdW-DF2": -0.33, "r²SCAN+rVV10": -0.48, "optB88-vdW": -0.33, "RPBE": -0.29, "range": "0.19 eV, 53% of their mean size (0.15 eV without RPBE)", "signs": "agree"}, "rates": {"about": "By transition-state theory, at kT/h over the highest in free energy of the top and the two sides, with no tunnelling, diffusion or count of equivalent paths. Where two fragments meet, a constant is per site, and is to be multiplied by both coverages. The adsorbate's atoms vibrate harmonically on a rigid slab, with imaginary modes and those under 50 cm⁻¹ raised to that, which understates the entropy of what is loosely bound.", "°C": [200, 300, 400], "forward": {"rev-vdW-DF2_zero_point_change_to_the_top_eV": -0.15, "rev-vdW-DF2_prefactor_over_the_top_at_300_°C_per_s": "5.4e+12", "log10_rate_constant_per_s": {"rev-vdW-DF2": [10.7, 11.1, 11.4], "r²SCAN+rVV10": [11.2, 11.6, 11.8], "optB88-vdW": [10.6, 11.1, 11.4], "RPBE": [10.4, 10.9, 11.2], "range": [0.8, 0.7, 0.6], "range_without_RPBE": [0.6, 0.5, 0.4]}}, "backward": {"rev-vdW-DF2_zero_point_change_to_the_top_eV": 0.0, "rev-vdW-DF2_prefactor_over_the_top_at_300_°C_per_s": "1.0e+13", "log10_rate_constant_per_s": {"rev-vdW-DF2": [5.9, 7.1, 8.0], "r²SCAN+rVV10": [4.9, 6.3, 7.4], "optB88-vdW": [5.8, 7.1, 8.0], "RPBE": [6.1, 7.3, 8.2], "range": [1.2, 1.0, 0.8], "range_without_RPBE": [1.0, 0.8, 0.6]}}}, "in_rev-vdW-DF2": {"apart": {"CH2CHCHC*": "C to 2 Ru; C to 1 Ru (×3)", "CHCHCHC*": "C to 1 Al and 2 Ru (×2)", "H*": "H to 2 Ru"}, "along_the_path": {"before": {"eV_against_the_top_on_the_structures_mesh": -0.17, "parting_C6–H7_Å": 1.15, "bonded": "C to 1 Al and 2 Ru (×2); H to 1 Ru"}, "top": {"eV_against_the_top_on_the_structures_mesh": 0.0, "parting_C6–H7_Å": 1.52, "bonded": "C to 1 Al and 2 Ru (×2); H to 1 Ru"}, "after": {"eV_against_the_top_on_the_structures_mesh": -0.71, "parting_C6–H7_Å": 3.06, "bonded": "C to 1 Al and 2 Ru (×2); H to 1 Al and 2 Ru"}}, "at_the_top": {"bonds_to_the_slab_Å": {"C1–Ru(s)": [1.95, 1.96], "C1–Al(s)": [2.17], "C6–Ru(s)": [2.23, 2.29], "C6–Al(s)": [2.34], "H7–Ru(s)": [1.68]}, "own_bonds_Å": {"C1–C2": 1.43, "C2–H3": 1.1, "C2–C4": 1.38, "C4–H5": 1.1, "C4–C6": 1.47, "C6–H8": 1.1}, "bader_charge_e": -1.2, "bader_charges_e": {"C1": -0.76, "C2": -0.04, "H3": 0.06, "C4": -0.02, "H5": 0.03, "C6": -0.49, "H7": -0.04, "H8": 0.04}, "work_function_eV": {"clean": 4.91, "with_it": 4.5}, "d_band_centre_of_the_bonded_atoms_when_clean_eV": -0.83, "largest_move_of_a_slab_atom_Å": 0.18, "wavenumbers_cm-1": "800i 112 164 238 322 376 386 411 450 535 670 694 846 892 951 1130 1173 1192 1357 1424 1786 2950 3025 3042", "structure_Å": "C1 0.00 0.00 1.22; C2 -0.47 0.42 2.50; H3 0.12 0.13 3.38; C4 -1.56 1.25 2.69; H5 -1.72 1.60 3.71; C6 -2.53 1.75 1.71; H7 -3.45 0.54 1.68; H8 -3.17 2.47 2.24; Al(s) -1.35 0.98 -0.16; Ru(s) -0.45 -1.50 0.06; Ru(s) 1.29 0.90 0.04; Ru(s) -2.18 3.34 0.10; Ru(s) -3.87 0.96 0.11"}}, "run_times": ["a search for a fragment's poses with the learned potential PET-MAD (72 atoms): 236 s on 16 vCPUs (AMD EPYC).", "a search for a step's saddles with the learned potential PET-MAD (72 atoms): 706 s on 16 vCPUs (AMD EPYC).", "rev-vdW-DF2 search for a saddle and its ends in our DFT code, with the learned potential PET-MAD choosing the steps (72 atoms): 487 s on 16 vCPUs (AMD EPYC).", "rev-vdW-DF2 relaxation of a slab in our DFT code (64 atoms): 22 s on 16 vCPUs (AMD EPYC).", "rev-vdW-DF2 single point on a slab in our DFT code, with a search for lower electronic states, 3 runs (64 to 72 atoms): 15 to 615 s each on 16 vCPUs (AMD EPYC, Intel Xeon).", "r²SCAN+rVV10 single point on a slab in our DFT code, with a search for lower electronic states, 2 runs (64 to 72 atoms): 133 to 202 s each on 16 vCPUs (AMD EPYC, Intel Xeon).", "optB88-vdW single point on a slab in our DFT code, with a search for lower electronic states, 2 runs (64 to 72 atoms): 29 to 47 s each on 16 vCPUs (AMD EPYC, Intel Xeon).", "RPBE single point on a slab in our DFT code, with a search for lower electronic states, 2 runs (64 to 72 atoms): 24 to 87 s each on 16 vCPUs (AMD EPYC, Intel Xeon).", "searches for saddles and their ends with a learned potential, and not DFT (72 atoms): 13 s on one shared H100.", "rev-vdW-DF2 force constants of an adsorbate by finite differences in our DFT code, 2 runs (72 atoms): 514 to 757 s each on 16 vCPUs (Intel Xeon)."]}